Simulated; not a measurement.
{"material": "amorphous SiO₂/largely crystalline HfO₂ with an oxide layer of 50% Mg and 50% Nb, at 10.9×10¹⁴ cations/cm²", "family": "thinner and thicker dipole layers between amorphous silica and largely crystalline hafnia", "design": {"dopant": "Mg", "codopant": "Nb", "share": 50, "cations": 12}, "added_cations_1e14_per_cm2": {"Mg": 5.44, "Nb": 5.44}, "method": "Learned potentials made this structure. NEP89 quenched the two films, and PET-MAD relaxed them, and then, with every mass set to 25 u, melted the middle of the stack at 5000 K, held it at 3200 K for 4.5 ps, cooled it to 1400 K in 9 ps and then to 100 K, and relaxed it. r²SCAN at 500 eV (PAW, Γ point, dipole correction) then relaxed it for up to 12 steps, towards 0.12 eV/Å. Atoms tagged 0 stayed where the potentials put them, and those tagged 2 moved as one body. The undoped stacks' and crystalline oxides' values were calculated beforehand in the DFT code, with the same PAW files. A threshold shift is the vacuum step of a blank, which is the same stack with a layer of HfO₂, less this stack's. The blank's layer has as many cations as this one. What HSE06 adds to the blank is taken from a blank with eight. No cell was tested for whether bonds still join the silica to the hafnia.", "check_against_measurements": "At this dose the method failed its check. With La, Al and Y, mean shifts from the blank were 0.37 V off, where predicting no shift gives 0.29, though the three came out in the measured order. From the stack with no layer, which wasn't the check's zero, they were 0.20 V off. The measured values were interpolated or scaled from other doses, and the other elements and quantities are unchecked at this one. Measured with Mg alone, in other stacks: −0.2 V (Ritzenthaler et al., ICICDT 2015) and −0.5 V (Sato et al., VLSI Symposium 2008), both at unknown doses. No measured shift was compared for Nb.", "limits": "There is no silicon channel, gate metal or fixed charge, and the layer was put at the interface by hand. The potentials have no explicit long-range electrostatics. PET-MAD's energies favour large dipoles more than r²SCAN's do, so it probably exaggerates differences between layers. The slab's free faces can set its gap. The melt's height is fixed by an assumed volume for each oxide, which the added thickness mostly repeats.", "note": "This is one small glass. Its step scatters from glass to glass by 0.6 to 1.2 V, depending on the layer, so only the mean of many is a prediction. A state's shares are as the DFT code divides it among the atoms, and another division would give other shares.", "zero_of_the_shifts": "The blank only adds HfO₂ to HfO₂, which should shift nothing, yet its vacuum step lies 0.41 ± 0.05 V from that of the stack with no layer, for an unknown cause. So the zero of these shifts is unsure by about that much, and those from the blank were mostly more negative than the measured ones. This layer's mean shift is negative from the blank and positive from the stack with no layer, so the calculation doesn't show which way it moves a threshold.", "threshold_shift_of_all_cells_V": {"mean": -0.16, "standard_error": 0.075, "cells": 128, "mean_from_the_stack_with_no_layer": 0.25}, "r2SCAN": {"vacuum_step_hafnia_less_silica_eV": -2.161, "slab_gap_eV": 3.622, "highest_filled_state_shares": {"O": 0.93, "Si": 0.04, "Hf": 0.01, "Mg": 0.01, "Nb": 0.0}, "lowest_empty_state_shares": {"O": 0.32, "Si": 0.01, "Hf": 0.03, "Mg": 0.01, "Nb": 0.64}, "threshold_shift_V": 0.291, "largest_force_left_eV_per_angstrom": 0.116, "dopants": {"Mg": {"effective_coordination_number": 4.27, "oxygen_bond_angstrom": 2.002, "share_of_its_oxygens_on_Si": 0.19, "share_of_its_oxygens_on_Hf": 0.58}, "Nb": {"effective_coordination_number": 4.01, "oxygen_bond_angstrom": 1.881, "share_of_its_oxygens_on_Si": 0.14, "share_of_its_oxygens_on_Hf": 0.36}}, "Si_O_Si_bridges": 46, "oxygens_on_one_Si": 5, "O_O_bonds": 0}, "structure_from_the_learned_potentials": {"cell_angstrom": [10.5, 10.5, 30.0], "elements": "O Si Si O Si Si O O O O O O O O Si Si O Si O O Si O Si O O O O O O O O O Si Si Si Si O Si O O O O O O O O O Si Si Si O O Si O Si Si Si O O Si O Si O O O O O O O O Si O O O O Hf O Hf Hf O O Hf O O Hf O O O O O O O O O Hf O O O O Hf Hf O Hf Hf Hf O O Hf O Hf O O Hf Hf Hf O Hf O Hf Hf O Hf O O O O O O O O O O O O Hf O O Hf O O Hf Hf O O O Mg O O Nb O O O O O O O O O O Mg Nb Mg O Mg Nb O Nb Mg O O O Nb Mg O O Nb O", "tags": "001111010100100111101010100001111000001110011111100001000101111000001001212112212111211222221112121212211222212222211212111111122121111222211212111111111111111111111111111111111", "positions_angstrom": [[3.792, 8.636, 7.629], [7.759, 6.128, 5.896], [9.567, 1.224, 9.412], [10.446, 3.695, 16.477], [10.484, 8.779, 8.919], [1.247, 8.146, 11.635], [2.529, 9.743, 5.7], [4.375, 5.107, 9.83], [0.84, 8.974, 7.503], [9.634, 7.376, 8.947], [9.82, 1.981, 8.031], [0.315, 0.647, 6.012], [1.017, 8.777, 10.15], [5.934, 2.507, 5.606], [5.158, 8.145, 8.37], [4.987, 0.019, 11.189], [4.887, 2.809, 14.358], [3.205, 1.152, 9.106], [3.569, 0.076, 10.334], [5.305, 6.587, 7.988], [10.381, 2.555, 11.871], [7.894, 6.068, 7.507], [5.096, 4.906, 11.277], [7.062, 10.428, 5.56], [6.252, 3.042, 9.694], [6.581, 5.103, 5.448], [7.075, 1.338, 7.758], [5.059, 8.904, 5.322], [7.426, 7.683, 5.487], [4.979, 8.202, 9.95], [2.858, 7.751, 11.643], [6.155, 0.305, 10.11], [7.739, 3.531, 10.367], [0.003, 4.905, 6.035], [1.467, 10.311, 6.785], [2.9, 5.617, 5.829], [6.392, 8.9, 7.628], [5.436, 4.038, 5.913], [3.911, 4.021, 11.959], [5.125, 6.414, 11.902], [8.248, 1.94, 10.018], [0.161, 3.307, 5.882], [8.515, 2.015, 5.709], [6.708, 4.446, 11.548], [1.209, 3.605, 11.92], [0.168, 1.683, 10.526], [2.81, 2.462, 10.042], [4.28, 1.603, 13.593], [6.113, 1.55, 9.024], [7.073, 1.446, 6.139], [10.377, 5.223, 7.634], [4.625, 1.343, 8.337], [3.629, 8.592, 5.993], [8.556, 4.76, 9.57], [6.535, 8.962, 5.989], [9.963, 1.967, 6.412], [4.356, 5.309, 8.253], [2.856, 1.845, 12.777], [9.2, 5.596, 5.314], [2.726, 2.955, 11.601], [10.321, 1.527, 13.094], [4.424, 7.778, 11.417], [9.542, 10.117, 9.151], [1.372, 5.433, 5.361], [4.016, 4.548, 5.242], [2.956, 5.472, 7.454], [5.168, 4.098, 7.528], [2.117, 0.875, 7.858], [9.926, 4.678, 13.852], [3.246, 7.139, 5.421], [9.157, 5.873, 8.487], [5.228, 1.102, 12.352], [4.262, 7.451, 24.758], [1.756, 9.735, 15.667], [0.765, 10.265, 24.713], [6.168, 10.401, 20.633], [4.31, 9.438, 21.038], [0.764, 3.645, 23.223], [4.265, 8.897, 23.236], [4.517, 7.237, 14.593], [6.016, 5.06, 22.742], [2.535, 5.027, 20.562], [7.744, 4.034, 21.06], [4.326, 2.232, 17.042], [4.264, 3.644, 23.225], [5.369, 6.871, 17.613], [6.754, 9.023, 15.139], [6.016, 10.31, 22.752], [0.764, 5.011, 24.698], [7.762, 10.265, 24.713], [7.766, 5.012, 24.698], [2.514, 5.059, 22.742], [7.78, 9.233, 21.178], [9.272, 7.008, 20.188], [2.402, 10.222, 20.674], [7.762, 2.207, 24.754], [8.075, 7.026, 16.688], [7.762, 7.452, 24.757], [3.11, 1.289, 19.657], [6.013, 6.307, 24.328], [0.395, 7.947, 19.343], [4.262, 2.205, 24.756], [0.764, 8.899, 23.238], [7.09, 5.634, 17.74], [3.061, 0.611, 16.496], [2.515, 2.53, 22.941], [9.514, 7.784, 22.947], [7.764, 8.898, 23.237], [9.513, 10.311, 22.757], [5.792, 5.26, 20.655], [6.013, 7.784, 22.945], [2.513, 10.311, 22.754], [9.513, 6.306, 24.328], [9.512, 1.064, 24.337], [2.514, 6.307, 24.328], [0.665, 9.042, 21.162], [9.596, 5.128, 20.514], [0.764, 2.207, 24.753], [9.562, 0.117, 20.65], [6.013, 1.06, 24.335], [8.689, 4.572, 18.767], [7.696, 2.7, 19.313], [9.785, 0.816, 15.611], [4.273, 3.795, 21.034], [0.742, 3.843, 21.021], [5.98, 4.095, 18.943], [7.914, 1.248, 20.749], [9.513, 2.532, 22.943], [4.268, 10.263, 24.71], [5.904, 1.555, 19.462], [4.265, 5.011, 24.699], [4.096, 6.35, 20.21], [1.034, 6.135, 20.008], [0.817, 1.015, 20.77], [4.295, 8.26, 18.656], [9.515, 5.059, 22.741], [6.012, 2.532, 22.942], [7.763, 3.646, 23.224], [2.514, 7.785, 22.946], [1.495, 1.757, 17.289], [4.321, 2.678, 18.945], [2.514, 1.062, 24.336], [9.471, 9.41, 19.066], [0.764, 7.451, 24.757], [6.113, 9.108, 19.135], [6.061, 2.976, 15.835], [7.584, 3.498, 14.535], [3.055, 7.397, 16.992], [9.691, 2.136, 16.905], [8.687, 9.615, 13.366], [2.329, 8.761, 19.263], [5.006, 9.137, 12.178], [6.869, 6.483, 19.6], [2.543, 3.883, 18.868], [7.777, 6.501, 13.837], [9.675, 1.936, 18.904], [9.988, 8.565, 15.214], [7.756, 2.468, 17.207], [3.106, 4.82, 15.912], [1.888, 3.739, 16.905], [10.224, 10.232, 13.935], [5.016, 9.113, 14.275], [1.514, 6.73, 14.641], [7.847, 8.19, 19.518], [8.162, 7.931, 15.027], [0.372, 7.325, 17.453], [4.355, 6.132, 16.023], [0.975, 5.56, 13.163], [8.956, 3.47, 11.75], [4.042, 0.337, 14.641], [5.953, 4.926, 16.225], [1.391, 7.882, 15.998], [1.209, 2.317, 19.407], [0.433, 6.823, 11.887], [4.06, 9.86, 17.521], [8.219, 4.645, 13.373], [0.96, 9.329, 12.762]]}, "structure_after_r2SCAN": {"cell_angstrom": [10.5, 10.5, 30.0], "elements": "O Si Si O Si Si O O O O O O O O Si Si O Si O O Si O Si O O O O O O O O O Si Si Si Si O Si O O O O O O O O O Si Si Si O O Si O Si Si Si O O Si O Si O O O O O O O O Si O O O O Hf O Hf Hf O O Hf O O Hf O O O O O O O O O Hf O O O O Hf Hf O Hf Hf Hf O O Hf O Hf O O Hf Hf Hf O Hf O Hf Hf O Hf O O O O O O O O O O O O Hf O O Hf O O Hf Hf O O O Mg O O Nb O O O O O O O O O O Mg Nb Mg O Mg Nb O Nb Mg O O O Nb Mg O O Nb O", "tags": "001111010100100111101010100001111000001110011111100001000101111000001001212112212111211222221112121212211222212222211212111111122121111222211212111111111111111111111111111111111", "positions_angstrom": [[3.792, 8.636, 7.629], [7.759, 6.128, 5.896], [9.54, 1.212, 9.398], [10.252, 3.695, 16.307], [10.472, 8.782, 8.902], [1.219, 8.158, 11.584], [2.529, 9.743, 5.7], [4.356, 5.112, 9.824], [0.84, 8.974, 7.503], [9.629, 7.378, 8.941], [9.82, 1.981, 8.031], [0.315, 0.647, 6.012], [1.023, 8.815, 10.111], [5.934, 2.507, 5.606], [5.158, 8.145, 8.37], [4.963, 0.027, 11.165], [4.803, 2.84, 14.275], [3.198, 1.165, 9.09], [3.547, 0.098, 10.322], [5.305, 6.587, 7.988], [10.343, 2.568, 11.846], [7.894, 6.068, 7.507], [5.063, 4.924, 11.269], [7.062, 10.428, 5.56], [6.232, 3.04, 9.696], [6.581, 5.103, 5.448], [7.075, 1.338, 7.758], [5.059, 8.904, 5.322], [7.426, 7.683, 5.487], [4.969, 8.214, 9.948], [2.831, 7.779, 11.63], [6.148, 0.294, 10.103], [7.723, 3.53, 10.351], [0.003, 4.905, 6.035], [1.467, 10.311, 6.785], [2.9, 5.617, 5.829], [6.392, 8.9, 7.628], [5.436, 4.038, 5.913], [3.855, 4.053, 11.935], [5.092, 6.428, 11.892], [8.216, 1.928, 9.992], [0.161, 3.307, 5.882], [8.515, 2.015, 5.709], [6.678, 4.47, 11.524], [1.157, 3.638, 11.859], [0.129, 1.662, 10.528], [2.782, 2.493, 9.991], [4.2, 1.63, 13.52], [6.115, 1.544, 9.024], [7.073, 1.446, 6.139], [10.377, 5.223, 7.634], [4.625, 1.343, 8.337], [3.629, 8.592, 5.993], [8.546, 4.762, 9.567], [6.535, 8.962, 5.989], [9.963, 1.967, 6.412], [4.356, 5.309, 8.253], [2.787, 1.867, 12.699], [9.2, 5.596, 5.314], [2.678, 2.991, 11.54], [10.313, 1.586, 13.107], [4.399, 7.796, 11.41], [9.512, 10.108, 9.13], [1.372, 5.433, 5.361], [4.016, 4.548, 5.242], [2.956, 5.472, 7.454], [5.168, 4.098, 7.528], [2.117, 0.875, 7.858], [9.864, 4.76, 13.764], [3.246, 7.139, 5.421], [9.157, 5.873, 8.487], [5.182, 1.131, 12.313], [4.036, 7.55, 24.579], [1.582, 9.787, 15.524], [0.538, 10.364, 24.534], [5.95, 10.464, 20.452], [4.092, 9.496, 20.872], [0.538, 3.744, 23.044], [4.038, 8.996, 23.057], [4.38, 7.298, 14.481], [5.79, 5.159, 22.562], [2.309, 5.108, 20.384], [7.519, 4.111, 20.896], [4.09, 2.298, 16.91], [4.037, 3.743, 23.046], [5.185, 6.908, 17.462], [6.657, 9.117, 15.044], [5.79, 10.409, 22.572], [0.537, 5.109, 24.519], [7.535, 10.363, 24.533], [7.54, 5.11, 24.519], [2.288, 5.158, 22.563], [7.565, 9.304, 20.994], [9.066, 7.093, 20.019], [2.191, 10.292, 20.496], [7.535, 2.306, 24.575], [7.916, 7.116, 16.6], [7.535, 7.55, 24.577], [2.911, 1.365, 19.512], [5.786, 6.406, 24.149], [0.187, 8.025, 19.165], [4.035, 2.304, 24.577], [0.538, 8.997, 23.059], [6.912, 5.707, 17.585], [2.873, 0.661, 16.377], [2.288, 2.629, 22.762], [9.288, 7.883, 22.767], [7.537, 8.997, 23.058], [9.286, 10.409, 22.577], [5.582, 5.338, 20.48], [5.786, 7.882, 22.766], [2.287, 10.41, 22.574], [9.286, 6.404, 24.149], [9.286, 1.162, 24.158], [2.287, 6.405, 24.149], [0.443, 9.12, 20.982], [9.386, 5.22, 20.346], [0.537, 2.306, 24.574], [9.35, 0.197, 20.463], [5.787, 1.158, 24.156], [8.491, 4.632, 18.611], [7.482, 2.764, 19.166], [9.584, 0.788, 15.55], [4.046, 3.888, 20.861], [0.528, 3.928, 20.857], [5.768, 4.169, 18.783], [7.688, 1.308, 20.591], [9.286, 2.63, 22.763], [4.041, 10.362, 24.531], [5.684, 1.629, 19.311], [4.038, 5.109, 24.519], [3.875, 6.432, 20.018], [0.813, 6.214, 19.838], [0.61, 1.084, 20.606], [4.088, 8.279, 18.514], [9.288, 5.158, 22.561], [5.785, 2.63, 22.763], [7.536, 3.745, 23.044], [2.288, 7.884, 22.767], [1.278, 1.786, 17.177], [4.112, 2.764, 18.797], [2.287, 1.16, 24.157], [9.264, 9.488, 18.875], [0.537, 7.55, 24.578], [5.898, 9.167, 18.967], [5.966, 3.034, 15.733], [7.528, 3.566, 14.476], [2.888, 7.413, 16.865], [9.493, 2.155, 16.778], [8.606, 9.68, 13.254], [2.113, 8.831, 19.085], [4.974, 9.16, 12.163], [6.674, 6.558, 19.458], [2.322, 3.954, 18.701], [7.655, 6.553, 13.744], [9.461, 1.986, 18.782], [9.862, 8.566, 15.09], [7.546, 2.495, 17.088], [2.936, 4.832, 15.742], [1.698, 3.766, 16.735], [10.145, 10.259, 13.855], [4.901, 9.166, 14.239], [1.425, 6.767, 14.51], [7.645, 8.27, 19.317], [8.03, 7.984, 14.918], [0.207, 7.357, 17.296], [4.177, 6.157, 15.875], [0.944, 5.557, 13.043], [8.908, 3.454, 11.723], [3.919, 0.379, 14.566], [5.796, 4.979, 16.084], [1.237, 7.921, 15.854], [1.005, 2.382, 19.247], [0.405, 6.825, 11.775], [3.857, 9.893, 17.374], [8.156, 4.701, 13.302], [0.878, 9.329, 12.703]]}, "run_times": ["melt and quench of 2 cells with the learned potential PET-MAD, 64 runs (177 atoms): 2,523 to 6,088 s each on 4 vCPUs (AMD EPYC, Intel Xeon).", "r²SCAN relaxation, 128 runs (177 atoms): 108 to 919 s each on 16 vCPUs (AMD EPYC, Intel Xeon).", "HSE06 single point, 4 runs (177 atoms): 481 to 632 s each on 16 vCPUs (AMD EPYC)."]}